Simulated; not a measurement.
{"material": "amorphous B₃₇N₃₂H₃₁ at 2.405 g/cm³", "family": "covalent amorphous films", "design": {"base": "B", "second": "H", "second_percent": 31, "third": "N", "third_percent": 32, "fourth": null, "fourth_percent": 0, "packing": 86}, "nominal_atomic_percent": {"B": 37.0, "H": 31.0, "N": 32.0}, "method": "One cell of this glass, which learned potentials quenched from the melt and DFT then relaxed. One cell's values scatter about the glass's. Springs hindered gas molecules from forming while it was hot, and where there is Si they also hinder any O from bonding to C or H. The density is an input. So fast a quench leaves far more dangling bonds than a real film has, and the composition may really crystallise or unmix. VASP then calculated the cells in r²SCAN+rVV10 at one k-point, without spin. A cell counts as relaxed if no force is over 0.15 eV/Å. A learned potential proposes how the ions follow a strain or a field, and directions in which it slides are pinned. That can leave one cell's modulus a fifth too high. The moduli are Voigt's averages, an upper bound. Neighbours are counted within 0.4 Å of the sum of their covalent radii but not across four-membered rings, and their means are over the atoms other than hydrogen. The mean bond length averages each kind of bond's median, and leaves out bonds to hydrogen. The formation energy is from the elements' crystals and molecules, whose runs had their own cutoff and k-meshes, with no correction. The electrons' responses are plain r²SCAN's. The spectrum is of independent electrons on a finer mesh, with the empty bands raised by HSE06's shift. The index is at 633 nm, from ε∞ in a finite field, with that spectrum's dispersion. A defect's absorption can pull a cell's index below √ε∞.", "check_against_measurements": {"summary": "Against measurements on deposited films, at their measured densities, this method's mean error, and its root-mean-square error in a change, were: Young's modulus 15% high and 31% (9 cases, and 4 with no value); index 31% high and 76% (10 cases, and 7 with no value); dielectric constant κ 4% low and 23% (13 cases, and 1 with no value). Over amorphous materials of all sorts, they were 1% high and 2% for 50 bond lengths, and 1% high and 13% for 53 coordination numbers. The index did no better than predicting no change. No formation energy or thermal conductivity was compared.", "properties": {"Young's modulus": {"bar": "missed, with an error in a change of 31%, against a bar of 22% and 143% for predicting no change", "least_change_taken_as_resolved": "37%"}, "dielectric constant κ": {"bar": "missed, with an error in a change of 23%, against a bar of 15% and 40% for predicting no change", "least_change_taken_as_resolved": "27%"}, "mean bond length": {"bar": "missed, with an error in a change of 2.7% among films, against a bar of 2% and 22% for predicting no change", "least_change_taken_as_resolved": "4%"}, "mean coordination number": {"bar": "missed, with an error in a change of 13% (15% among films), against a bar of 10% and 69% for predicting no change", "least_change_taken_as_resolved": "17%"}}, "failed": {"refractive index": "an error in a change of 76%, against a bar of 3.5% and 18% for predicting no change"}}, "atoms_in_the_cell": {"B": 48, "H": 40, "N": 42}, "density_g_per_cm3": 2.405, "youngs_modulus_gpa": 293.172, "mean_coordination": 3.522, "mean_bond_length_angstrom": 1.504, "formation_energy_ev_per_atom": -0.587, "pressure_gpa": 13.3, "bulk_modulus_gpa": 201.496, "shear_modulus_gpa": 116.569, "failures": [], "structure_from_the_learned_potential": {"cubic_cell_side_angstrom": 9.253, "positions_angstrom": {"B": [[0.992, 1.77, 2.787], [9.059, 0.908, 0.84], [3.831, 0.897, 6.037], [7.337, 7.659, 7.895], [6.599, 5.501, 6.886], [4.066, 4.993, 3.409], [8.104, 0.089, 6.366], [8.865, 1.638, 8.083], [1.432, 0.484, 6.912], [9.016, 6.055, 3.834], [3.129, 0.275, 2.952], [0.986, 4.287, 5.079], [6.37, 8.096, 3.395], [3.721, 0.482, 0.029], [5.107, 1.231, 1.709], [5.518, 8.542, 6.573], [2.233, 2.072, 4.719], [7.346, 7.021, 5.449], [2.321, 6.772, 1.673], [0.067, 7.913, 1.516], [3.332, 8.687, 8.061], [4.404, 3.301, 8.764], [6.85, 8.889, 1.014], [2.309, 4.49, 0.406], [5.685, 3.529, 2.348], [8.53, 3.612, 3.75], [6.341, 3.799, 6.992], [8.705, 5.387, 8.139], [5.772, 0.82, 4.566], [0.044, 3.495, 0.086], [1.628, 8.077, 8.911], [0.544, 7.825, 5.384], [0.33, 7.931, 7.825], [2.29, 6.476, 4.165], [5.183, 9.047, 8.195], [5.068, 5.996, 6.662], [2.067, 2.469, 8.224], [3.406, 2.761, 2.773], [1.62, 4.504, 2.816], [4.332, 5.753, 0.537], [2.081, 6.337, 7.533], [6.595, 5.414, 3.684], [4.843, 6.573, 4.925], [3.596, 3.361, 6.436], [7.158, 2.236, 0.904], [7.393, 4.697, 1.048], [7.972, 1.081, 3.858], [4.621, 7.97, 1.676]], "H": [[2.152, 7.006, 2.869], [6.887, 1.17, 7.765], [1.704, 0.324, 1.416], [0.305, 6.175, 6.63], [9.162, 3.72, 5.058], [5.09, 2.276, 7.245], [3.69, 7.533, 6.347], [6.938, 3.373, 7.945], [3.892, 9.2, 3.813], [7.789, 7.056, 2.452], [9.244, 3.44, 1.921], [8.773, 4.467, 7.367], [3.202, 2.333, 0.69], [2.527, 3.176, 7.192], [6.929, 2.769, 4.589], [5.488, 1.876, 4.151], [8.453, 8.124, 8.358], [4.253, 5.501, 7.32], [0.391, 9.138, 3.481], [5.416, 5.87, 0.117], [2.251, 8.762, 2.904], [5.354, 3.033, 0.103], [5.881, 7.409, 9.224], [5.055, 5.363, 5.552], [6.865, 5.709, 1.336], [2.531, 5.465, 6.919], [6.858, 5.901, 8.844], [8.733, 6.035, 1.754], [3.338, 4.358, 5.886], [1.767, 3.309, 4.736], [0.776, 5.486, 1.079], [2.541, 8.28, 5.218], [5.441, 0.967, 8.211], [7.368, 5.744, 5.907], [4.286, 2.403, 4.788], [8.156, 0.701, 5.374], [6.646, 3.182, 6.012], [1.636, 1.838, 0.761], [1.399, 1.433, 5.267], [1.193, 4.493, 6.202]], "N": [[7.397, 6.155, 8.026], [6.348, 8.261, 8.923], [3.04, 4.082, 2.998], [8.61, 4.71, 0.294], [2.475, 1.704, 3.246], [5.47, 4.647, 3.211], [0.336, 8.765, 6.513], [8.729, 7.047, 4.9], [1.183, 5.384, 3.994], [2.726, 7.358, 8.205], [7.84, 1.005, 7.472], [6.828, 0.112, 3.871], [3.708, 6.155, 4.116], [3.515, 2.214, 5.438], [3.349, 1.989, 9.001], [6.403, 1.077, 1.16], [1.71, 5.342, 1.463], [5.129, 0.437, 5.738], [4.813, 3.256, 7.3], [3.678, 4.541, 0.129], [6.064, 7.953, 1.996], [2.875, 0.217, 6.819], [0.557, 6.403, 7.601], [6.825, 3.485, 1.481], [3.802, 6.829, 1.363], [1.386, 7.747, 1.029], [4.058, 0.165, 1.571], [7.077, 8.136, 6.463], [6.277, 6.826, 4.284], [1.144, 1.179, 1.337], [1.859, 7.587, 4.964], [0.514, 3.306, 2.777], [4.663, 7.37, 6.14], [8.406, 8.951, 1.106], [1.435, 3.517, 9.074], [4.704, 2.476, 2.268], [8.784, 6.835, 2.391], [0.068, 0.841, 3.472], [8.518, 2.189, 0.233], [1.006, 1.57, 7.719], [7.674, 2.495, 3.964], [7.957, 4.98, 3.687]]}}, "structure_relaxed_by_dft": {"cubic_cell_side_angstrom": 9.253, "positions_angstrom": {"B": [[0.984, 1.778, 2.765], [9.05, 0.929, 0.822], [3.824, 0.899, 6.044], [7.319, 7.637, 7.897], [6.581, 5.483, 6.909], [4.075, 4.982, 3.386], [8.103, 0.077, 6.367], [8.843, 1.666, 8.051], [1.417, 0.475, 6.927], [9.018, 6.078, 3.81], [3.128, 0.262, 2.919], [1.003, 4.344, 5.074], [6.373, 8.116, 3.391], [3.629, 0.453, 0.018], [5.115, 1.227, 1.699], [5.492, 8.535, 6.575], [2.236, 2.053, 4.699], [7.344, 7.014, 5.451], [2.315, 6.776, 1.644], [0.087, 7.936, 1.474], [3.357, 8.642, 8.023], [4.391, 3.268, 8.77], [6.847, 8.91, 0.987], [2.317, 4.483, 0.408], [5.708, 3.508, 2.373], [8.544, 3.631, 3.744], [6.352, 3.79, 7.017], [8.708, 5.39, 8.187], [5.805, 0.881, 4.639], [0.038, 3.519, 0.094], [1.736, 8.19, 8.886], [0.548, 7.819, 5.382], [0.387, 7.947, 7.827], [2.301, 6.481, 4.151], [5.155, 9.011, 8.204], [5.064, 5.995, 6.654], [2.034, 2.489, 8.211], [3.425, 2.741, 2.796], [1.633, 4.503, 2.802], [4.346, 5.727, 0.549], [2.064, 6.242, 7.637], [6.604, 5.432, 3.667], [4.845, 6.567, 4.905], [3.61, 3.362, 6.423], [7.138, 2.262, 0.853], [7.41, 4.71, 1.095], [7.948, 1.116, 3.801], [4.623, 7.967, 1.642]], "H": [[2.147, 7.021, 2.844], [6.874, 1.129, 7.777], [1.66, 0.323, 1.415], [0.332, 6.17, 6.665], [9.172, 3.753, 5.067], [5.088, 2.245, 7.235], [3.678, 7.498, 6.312], [6.922, 3.36, 7.995], [3.909, 9.189, 3.769], [7.799, 7.093, 2.43], [0.001, 3.445, 1.915], [8.792, 4.447, 7.425], [3.165, 2.314, 0.695], [2.516, 3.19, 7.165], [6.93, 2.797, 4.58], [5.564, 1.976, 4.29], [8.486, 8.121, 8.369], [4.211, 5.523, 7.288], [0.344, 9.139, 3.405], [5.451, 5.829, 0.175], [2.249, 8.749, 2.875], [5.331, 2.976, 0.117], [5.898, 7.361, 0.0], [5.055, 5.359, 5.531], [6.862, 5.722, 1.352], [2.496, 5.262, 7.192], [6.844, 5.913, 8.863], [8.745, 6.082, 1.732], [3.339, 4.362, 5.866], [1.724, 3.295, 4.78], [0.768, 5.461, 1.088], [2.54, 8.279, 5.225], [5.409, 0.925, 8.237], [7.378, 5.712, 5.922], [4.3, 2.39, 4.796], [8.174, 0.707, 5.379], [6.718, 3.128, 6.078], [1.624, 1.842, 0.724], [1.376, 1.444, 5.243], [1.2, 4.588, 6.196]], "N": [[7.4, 6.143, 8.048], [6.325, 8.222, 8.917], [3.049, 4.06, 2.983], [8.633, 4.746, 0.358], [2.474, 1.689, 3.233], [5.48, 4.632, 3.228], [0.333, 8.754, 6.507], [8.729, 7.043, 4.904], [1.193, 5.398, 3.969], [2.743, 7.313, 8.158], [7.829, 0.995, 7.471], [6.79, 0.163, 3.864], [3.714, 6.149, 4.085], [3.506, 2.212, 5.428], [3.316, 1.985, 8.996], [6.396, 1.093, 1.106], [1.716, 5.346, 1.453], [5.133, 0.453, 5.765], [4.806, 3.229, 7.301], [3.691, 4.512, 0.139], [6.055, 7.979, 2.002], [2.863, 0.214, 6.801], [0.554, 6.406, 7.645], [6.824, 3.492, 1.482], [3.805, 6.827, 1.334], [1.392, 7.766, 0.997], [4.039, 0.174, 1.539], [7.077, 8.125, 6.475], [6.282, 6.833, 4.275], [1.131, 1.195, 1.312], [1.863, 7.581, 4.961], [0.523, 3.309, 2.771], [4.657, 7.365, 6.109], [8.402, 8.969, 1.071], [1.427, 3.533, 9.068], [4.733, 2.443, 2.323], [8.797, 6.879, 2.376], [0.046, 0.852, 3.437], [8.51, 2.218, 0.211], [0.979, 1.61, 7.678], [7.684, 2.526, 3.962], [7.965, 4.999, 3.657]]}}, "run_times": ["melt and quenches on learned NEPs in LAMMPS, and an anneal on PET-MAD-S 1.6, 6 runs (126 to 130 atoms): 6,011 to 6,197 s each on 4 vCPUs (AMD EPYC).", "r²SCAN+rVV10 relaxation in VASP, 5 runs (126 to 130 atoms): 467 to 1,145 s each on 16 vCPUs (AMD EPYC, Intel Xeon).", "r²SCAN response to a field in VASP, 3 runs (128 to 130 atoms): 331 to 603 s each on 16 vCPUs (AMD EPYC, Intel Xeon).", "r²SCAN+rVV10 force constants in VASP, with no result: 330 s on 16 vCPUs (Intel Xeon).", "r²SCAN+rVV10 elastic constants in VASP, 5 runs (126 to 130 atoms): 714 to 1,464 s each on 16 vCPUs (AMD EPYC, Intel Xeon).", "HSE06 levels in VASP, 3 runs (128 to 130 atoms): 73 to 80 s each on 16 vCPUs (AMD EPYC, Intel Xeon).", "r²SCAN optical spectrum in VASP, 3 runs (128 to 130 atoms): 215 to 810 s each on 16 vCPUs (AMD EPYC, Intel Xeon).", "r²SCAN+rVV10 force constants in VASP, 2 runs (128 to 130 atoms): 788 to 1,363 s each on 16 vCPUs (AMD EPYC)."]}